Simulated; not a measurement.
{"formula": "La4Bi2O9", "space_group": "P1", "property": "point defect", "of": {"defect": "Cl on O's site", "site": ["O", "1a", 0.1668, 0.598, 0.5796]}, "method": {"name": "r²SCAN supercell at one k-point, searched from several starting structures in PBEsol, corrected for its size, and set against HSE06's band edges", "program": "VASP 6.6.1, with our DFT code for the band edges and the permittivity, and pydefect 0.10.1 for the correction"}, "notes": ["Only the nearest neighbours are listed, so longer bonds may be left out. In such a compound of Bi, HSE06's gap may be too wide as well as too narrow, and the levels' depths err with it. The edges' error also passes into the formation energies of charged states, and of those with a shallow or localised carrier.", "The remaining notes are on the crystal's structure and ground state.", "With spin–orbit coupling a gap in r²SCAN is usually too narrow, so it needn't be nearer the real one than the gap without."], "caution": "Some of these results are doubtful; see the notes after them.", "values": {"host_band_gap_eV": 3.61, "stable_charges": [1, -1], "transition_levels": [{"charges": "+1/-1", "above_valence_band_eV": 2.31, "below_conduction_band_eV": 1.3}], "formation_energy_with_fermi_level_at_valence_band_top_eV": {"+1": -1.77, "0": 0.87, "-1": 2.85}, "formation_energy_with_fermi_level_in_mid_gap_eV": 0.04, "growth_for_these_energies": {"favours_the_defect": "most", "chemical_potentials_from_elements_at_0_K_eV": {"Cl": -2.48, "O": -2.32}, "in_equilibrium_with": ["the phases into which the crystal would decompose, in its place", "elemental Bi", "solid La₂O₃ from the Materials Project", "solid La₃Bi₅O₁₂ (structure by analogy)", "solid LaOCl from the Materials Project"]}, "capture_of_a_carrier": {"charge_before": -1, "captures": "hole", "zero_phonon_line_eV": 1.98, "relaxation_energy_eV": 0.69, "mean_phonon_energy_meV": 46, "huang_rhys_factor": 15.0, "classical_barrier_to_nonradiative_capture_eV": 0.6, "emission_peak_if_radiative_eV": 1.29, "emission_width_at_300_K_eV": 0.5}}, "structure": {"cell": {"a": 5.815, "b": 5.842, "c": 9.325, "alpha": 108.78, "beta": 93.94, "gamma": 92.45}, "sites": [["La", "1a", 0, 0, 0], ["La", "1a", 0.0092, 0.3597, 0.723], ["La", "1a", 0.0465, 0.6783, 0.3611], ["La", "1a", 0.5638, 0.4941, 0.0176], ["Bi", "1a", 0.4609, 0.8434, 0.7441], ["Bi", "1a", 0.6219, 0.0811, 0.3179], ["O", "1a", 0.1668, 0.598, 0.5796], ["O", "1a", 0.2702, 0.1703, 0.8591], ["O", "1a", 0.2928, 0.7077, 0.9003], ["O", "1a", 0.3832, 0.7468, 0.2599], ["O", "1a", 0.7608, 0.6578, 0.844], ["O", "1a", 0.7666, 0.1747, 0.8648], ["O", "1a", 0.8241, 0.8332, 0.1748], ["O", "1a", 0.837, 0.3302, 0.2028], ["O", "1a", 0.8519, 0.0498, 0.4926]], "relaxed_in": "r²SCAN", "starting_structure": "a calculated one from the Materials Project"}, "ground_state": {"method": "r²SCAN", "program": "our DFT code", "energy_above_hull_meV_per_atom": 96, "magnetic_order": "none"}, "notes_on_the_results": {"notes": ["Charges from +1 to −1 were calculated, in a supercell of 60 atoms whose images lie 10.6 Å apart. There, at one mean-value k-point, away from Γ, VASP relaxed 15 defect structures with PBEsol, and then, with r²SCAN, the best at each charge that the defect held. A relaxation stops, often at its first step in the second functional, once it is predicted to gain under 4 meV more in the first or 8 meV in the second, and that gain is counted. One that runs out of steps may have up to 50 meV left. The size correction (after Kumagai and Oba) uses a static permittivity of 11 to 25 by axis. Of three sites it is on the one that is lowest at a charge of +1, by 1.90 and 2.23 eV in PBEsol. Its other charges were started only there, and on another site its levels may differ. Of the nine sites that O has, only three were calculated.", "Aligned by the mean electrostatic potential, HSE06's valence-band top lies 0.43 eV below r²SCAN's, and its conduction-band bottom 0.29 eV above r²SCAN's, whose gap is 2.89 eV with the supercell's settings. These values leave out spin–orbit coupling, which narrows the ground state's gap by 0.13 eV. Unless it is said below, a deep level stays put while those edges move, so its depth changes by that edge's shift.", "The level (+1/−1) takes more than one electron at once (negative U), and there the charge 0 lies 0.33 eV higher.", "At a charge of +1, it has 2 La at 2.95 Å, 2 Bi at 3.12 to 3.24 Å and 2 O at 3.29 to 3.39 Å, where O had 2 La at 2.30 to 2.41 Å, 1 Bi at 2.31 Å and 2 O at 2.88 to 3.45 Å, and lies 1.4 Å off the site. At a charge of −1, it has 2 La at 2.97 to 3.02 Å, 2 Bi at 3.07 to 3.28 Å and 4 O at 3.25 to 3.60 Å, where O had 2 La at 2.30 to 2.41 Å, 1 Bi at 2.31 Å and 3 O at 2.88 to 3.71 Å, and lies 1.5 Å off the site, and one O atom has moved 2.0 Å towards the defect's site.", "These energies put the crystal 96 meV per atom above its competing phases of other formulas, so it is taken as level with them, which narrows the chemical potentials' range or fixes them.", "At a charge of −1 the defect can capture a hole from the valence-band top, which frees 1.98 eV. The atoms then move, by 3.6 amu^½ Å in mass-weighted distance, and give 0.69 eV to phonons, so the emission peaks at 1.29 eV. Of that relaxation, 0.23 eV is the correction for the cell's size, mostly for the ions' polarisation beyond it. The motion and its forces are only those within the cell. By the forces that set off that motion, the phonons' mean energy is 46 meV, and so the Huang–Rhys factor is 15. That makes the band 0.42 eV wide at half its height in the cold, and 0.50 eV at 300 K. The two states' parabolas cross 0.60 eV up, which is the classical barrier to capture without light. Any error in HSE06's gap passes into these energies. This capture is at the level (0/−1), 1.98 eV above the valence-band top and 1.63 eV below the conduction-band bottom. That isn't among the levels above, since the state at a charge of 0 misses being stable by 0.33 eV where it comes nearest. In that state, with one unpaired electron and 61% of the atoms' spin on one Bi, it has 2 La at 2.96 to 2.99 Å, 2 Bi at 3.03 to 3.24 Å and 3 O at 3.26 to 3.43 Å, where O had 2 La at 2.30 to 2.41 Å, 1 Bi at 2.31 Å and 3 O at 2.88 to 3.54 Å, and lies 1.5 Å off the site, and one O atom has moved 2.0 Å towards the defect's site. Stiff modes rule the phonons' mean energy, so the Huang–Rhys factor is a lower bound. The hole is taken from its band's edge, though by this method it first traps itself in this crystal, by 0.76 eV, which would lower the zero-phonon line by as much. In our tests in GaN, this method's emission peaks were 0.15 to 0.9 eV too low.", "At a charge of −1 at least one starting structure didn't settle, or rearranged the whole cell, and is left out. Much of the conduction-band bottom lies on La, whose 4f levels r²SCAN misplaces, so the defect's levels are less sure than usual.", "Cl₂ and O₂ are taken as no richer than at 1000 K and 1 bar, and all else is at 0 K. With the Fermi level less than 1.77 eV above the valence-band top, or less than 0.76 eV below the conduction-band bottom, its energy is below zero, so it would form until it had pushed the Fermi level back. No growth is in equilibrium with so unstable a crystal. Its own atoms' chemical potentials are on average 0.10 eV higher than those that are used, and one element's may be many times that, which would shift the formation energies, but not the levels. The supercell's shape and volume were held, and the strain around this Cl reaches its images, so the formation energies may be too high or too low.", "The remaining notes are on the crystal's structure and ground state.", "The crystal's relaxation moved far from the starting structure.", "Without spin–orbit coupling, a wide gap in r²SCAN of an oxide of Bi is typically within about 10% of the measured edge of absorption."], "on_the_method": {"known_error": "Twenty donors' levels were 0.15 eV from measured ones on average, but the seven deeper than 0.1 eV were 0.4 off and the worst 1.4; formation energies were 0.5 eV off for Schottky and Frenkel pairs, nearly all in halides, and a like calculation of neutral oxygen vacancies was 0.8 eV off."}}, "run_times": {"this_property": ["Our DFT code, r²SCAN single point (15 atoms, 36 k-points): 20 s on 4 vCPUs (Intel Xeon 6975P-C).", "Our DFT code, HSE06 single point with band energies (15 atoms, 36 k-points, bands at 3 k-points): 2.9 min on 16 vCPUs (AMD EPYC).", "Our DFT code, r²SCAN single point with band energies (15 atoms, 75 k-points, bands at 4 k-points): 68 s on 4 vCPUs (Intel Xeon Platinum 8124M).", "Our DFT code, r²SCAN DFPT Γ-point phonons, permittivity and Born charges with their ground state (15 atoms, 36 k-points, further k-points of its own for the field's response): 65 s on 16 vCPUs (AMD EPYC).", "pydefect, finite-size charge corrections, 15 runs: 2 to 3 s each on 4 vCPUs (AMD EPYC), summing to 37 s.", "Its runs, timed or not, include those on the perfect crystal, and any on an element, but not those behind its hull of competing phases."]}}